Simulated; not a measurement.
{"formula": "La2IrCu3", "space_group": "Fmmm", "property": "plasma frequency and Fermi velocity", "method": {"name": "r²SCAN", "program": "The DFT code and BoltzTraP2 26.3.1", "known_error": "In our tests on 28 metals, its plasma frequencies missed the measured ones by 13% in the median and were mostly too high, most of all in the magnets Fe and FeSn, at 1.7 and 2.6 times the measured."}, "notes": ["BoltzTraP2 interpolated the bands from 942 irreducible k-points. The sums over the Fermi surface are at 300 K, without spin–orbit coupling. The plasma frequency is Drude's, unscreened. All electrons are taken to have one mean free path λ, which isn't calculated. Correlations that make electrons heavier are left out."], "values": {"plasma_frequency_eV": 3.5, "rms_fermi_velocity_1e5_m_per_s": 4.14, "resistivity_times_mean_free_path_1e-16_ohm_m2": 18.0, "lowest_plasma_frequency_eV": 2.91, "highest_plasma_frequency_eV": 3.97, "resistivity_times_mean_free_path_along_best_axis_1e-16_ohm_m2": 13.6, "resistivity_times_mean_free_path_along_worst_axis_1e-16_ohm_m2": 24.6}, "structure": {"cell": {"a": 7.894, "b": 8.721, "c": 14.535}, "sites": [["La", "8f", 0.25, 0.25, 0.25], ["La", "8g", 0.2401, 0, 0], ["Ir", "8i", 0, 0, 0.159], ["Cu", "8i", 0, 0, 0.3339], ["Cu", "16m", 0, 0.2411, 0.4171]], "relaxed_in": "r²SCAN", "starting_structure": "a calculated one from the Alexandria database"}, "ground_state": {"method": "r²SCAN", "program": "dft", "energy_above_hull_meV_per_atom": 35, "magnetic_order": "none"}, "notes_on_the_results": {"notes": ["The plasma frequency is 3.97 eV along b, 3.53 along a and 2.91 along c, with a root mean square of 3.50. On their own k-mesh, these sums have 0.57 states per eV and atom at the Fermi level.", "The resistivity times λ is 13.6 × 10⁻¹⁶ Ω m² along b, 19.2 along a and 24.6 along c, with a harmonic mean of 18.0."]}, "run_times": {"this_property": ["r²SCAN single point with band energies, 8 runs (12 atoms, 192 k-points): from 12 s (bands at 62 k-points) to 42 s (bands at 320 k-points) on 16 vCPUs (AMD EPYC), summing to 4.2 min.", "BoltzTraP2, band interpolation and Boltzmann transport, 4 runs (12 atoms, 7 bands): from 3 s (62 irreducible k-points) to 8 s (942 irreducible k-points) on 4 vCPUs (AMD EPYC), summing to 19 s.", "Together these used 68 vCPU-minutes."]}}